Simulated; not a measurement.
{"formula": "Zr2Mn2In", "space_group": "Cmmm", "property": "optical response and colour of a metal", "method": {"name": "r²SCAN", "program": "dft", "known_error": "In our tests on 21 metals, its reflectance near 633 nm missed the measured one by 4 percentage points in the median, but by 19 to 28 in copper, TiN and AuAl₂, and in an earlier test by 38 in VN."}, "notes": ["The spectrum is that of independent particles, without local fields or spin–orbit coupling. The free electrons' damping isn't calculated, but taken as 0.1 eV. The transitions between bands are smeared by 0.1 eV, and their lifetimes, which would smooth peaks and dips, are left out.", "A reflectance is a flat surface's at normal incidence, and the colour is that of its mirror reflection in daylight. They and ε are means over polarisations. The film is free-standing and has that mean ε, and the sunlight is AM1.5G. The sphere is far smaller than the wavelength, and a value for a range is a mean over photon energy.", "These are the figures of the magnetic order that is given, and can change much with that order. The plasma energy and colour can be far off if the moments are false.", "The lowest plasmon is taken as the first energy at which ε₁ rises through zero with an ε₂ under 2, or under 5 if that zero is sharp. The strongest peak of energy loss can lie far higher. Over 8 eV ε₁ often grazes zero, so the plasmon can be many eV wide, and another zero could have counted. Its energy hasn't been tested against measurement.", "The remaining notes are on the crystal's structure and ground state.", "r²SCAN can give a metal moments that are too large, or that the real one lacks, and can choose the wrong order.", "r²SCAN's large moments on Mn made several metals' volumes over 5% too large in our tests."], "caution": "The crystal's structure or ground state is in some doubt; see the notes after the results.", "structure": {"cell": {"a": 4.567, "b": 14, "c": 3.078}, "sites": [["Zr", "4i", 0, 0.1208, 0], ["Mn", "4j", 0, 0.2984, 0.5], ["In", "2c", 0.5, 0, 0.5]], "relaxed_in": "r²SCAN", "starting_structure": "a calculated one from the Alexandria database"}, "values": {"unscreened_plasma_energy_of_free_electrons_eV": 3.65, "least_unscreened_plasma_energy_over_polarisations_eV": 2.43, "polarisation_of_plasmon_and_onset": "along c", "lowest_plasmon_eV": 14.23, "interband_onset_eV": null, "reflectance_percent": {"450 nm": 52, "550 nm": 54, "633 nm": 56, "650 nm": 57}, "permittivity_at_633_nm": {"ε1": -0.75, "ε2": 23}, "interband_ε2": {"0.5 eV": 50, "0.75 eV": 35, "1 eV": 29, "1.25 eV": 27, "1.5 eV": 28, "2 eV": 22, "3 eV": 14, "5 eV": 7.9}, "plasmonic_quality_−ε1/ε2_at_633_nm": 0.03, "colour_CIELAB": {"L*": 79, "a*": 0, "b*": 2, "C*": 2}, "sunlight_absorbed_by_an_opaque_piece_percent": 43, "daylight_through_a_10_nm_film_percent": 22, "width_of_hyperbolic_range_eV": 0.0, "absorption_of_a_small_sphere_in_water_um2_per_um3": {"400 to 700 nm": 15, "700 to 1350 nm": 5.0}, "mean_interband_ε2_from_800_to_2500_nm": 32}, "ground_state": {"method": "r²SCAN", "program": "dft", "energy_above_hull_meV_per_atom": 129, "magnetic_order": "ferromagnetic", "kind_of_order_is_decided_in_this_method": false}, "notes_on_the_results": {"notes": ["The free electrons' plasma energy is 3.65 eV (3.8 along a, 2.4 along b and 4.5 along c). The plasmon is given for light polarised along c, where the crystal conducts best. That polarisation's ε₁ first rises through zero at 1.15 eV, but with an ε₂ of 34 that is too damped to count as a plasmon. The lowest zero that is sharp, or has little loss, is the plasmon at 14.23 eV.", "For light polarised along c, the ε₂ of the transitions between bands is already over 1 at 0.3 eV, the lowest energy that is looked at, so no onset is given. A clear window, in which it stays under 1 just above the plasmon, is looked for only where the plasmon lies under 5 eV.", "At 633 nm, by axis, ε is 2.5 + 20i along a, −0.19 + 26i along b and −4.6 + 23i along c. Depending on the polarisation, it reflects 52% along a, 58% along b and 60% along c, a contrast of 9 points by the unrounded values.", "The absorption of a small sphere of it in water has no strong, clear peak between 0.5 and 5 eV, but rises to 64 μm² per μm³ by 5 eV. The sphere's plasmon needs ε₁ near −3.5 and a small ε₂.", "From 0.57 eV to 1.44 eV, ε₁ is negative for one polarisation and positive for another, and that is the widest of several such stretches. But to count as hyperbolic it has to be larger in size than ε₂ in both, and no such range is 0.05 eV wide. Within that stretch it comes nearest at 0.85 eV, where ε is −14 + 32i along a, 12 + 28i along b and −9.5 + 42i along c.", "The remaining notes are on the crystal's structure and ground state.", "The crystal's relaxation moved far from the starting structure.", "Another structure of this formula, one built by analogy with a form of Zr₂Ni₂In, in space group P4/mbm, lies 61 meV per atom below the crystal.", "The magnetic order is undecided, since the lowest states are too close to rank with confidence."]}, "run_times": {"this_property": ["r²SCAN single point with independent-particle optics (5 atoms, 936 k-points, 468-point k-mesh for the optics, 88 bands, k·p interpolation between the k-points, spin-polarised): 91 s on 4 vCPUs (AMD EPYC)."]}}